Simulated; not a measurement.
{"formula": "V4O7F5", "space_group": "P1", "property": "electronic permittivity and Born charges", "method": {"name": "HSE06 perturbation theory, with the ions held, on the structure from r²SCAN+U (U = 1 eV on V), in its magnetic order", "program": "dft", "known_error": "In our tests of HSE06 on 15 magnetic insulators, beside four in which it gave no value or didn't finish, the electronic permittivity was typically 6% from the measured one, and no crystal's mean error was much over 10%, except in two compounds of Eu, whose values were 20 and 51% too high."}, "notes": ["The indices and the reflectance, at normal incidence, hold well below the gap and above the vibrations, and the polarisability is by Clausius and Mossotti's relation. A single permittivity is a mean over directions, and the single index and the reflectance follow from the mean electronic permittivity. The principal indices are listed lowest first, and the birefringence is their spread.", "Tensors have x along a and y in the plane of a and b, and a Born tensor is that of the atom at its site's listed position, with a row for each direction of the field. An element's sites are numbered in the structure's order.", "The structure's stability wasn't tested in HSE06.", "The remaining notes are on the crystal's structure and ground state.", "r²SCAN+U can choose the wrong magnetic order, or give one to a crystal that really has none.", "A U can give moments to a compound with one d electron that really has none, as it does the metal SrVO₃, and VO₂, whose ions really pair."], "caution": "Some of these results are doubtful; see the notes after them.", "structure": {"cell": {"a": 5.186, "b": 5.2, "c": 8.892, "alpha": 105.43, "beta": 90.92, "gamma": 119.62}, "sites": [["V", "1a", 0, 0, 0], ["V", "1a", 0.1694, 0.4792, 0.7597], ["V", "1a", 0.4871, 0.9895, 0.4956], ["V", "1a", 0.7583, 0.4908, 0.2599], ["O", "1a", 0.1111, 0.7479, 0.9415], ["O", "1a", 0.1046, 0.7447, 0.3668], ["O", "1a", 0.1527, 0.232, 0.8924], ["O", "1a", 0.6039, 0.7534, 0.4329], ["O", "1a", 0.6355, 0.2365, 0.3873], ["O", "1a", 0.8116, 0.2662, 0.6783], ["O", "1a", 0.8042, 0.2651, 0.1125], ["F", "1a", 0.2792, 0.7938, 0.6567], ["F", "1a", 0.2887, 0.2522, 0.1841], ["F", "1a", 0.3189, 0.2859, 0.609], ["F", "1a", 0.6209, 0.7589, 0.8707], ["F", "1a", 0.7494, 0.7547, 0.1523]], "relaxed_in": "r²SCAN+U (U = 1 eV on V)", "starting_structure": "a calculated one from the Materials Project"}, "values": {"electronic_permittivity": 4.03, "refractive_index": 2.01, "principal_refractive_indices": [1.9, 1.979, 2.134], "birefringence": 0.234, "reflectance_below_the_gap": 0.112, "electronic_polarisability_Å3_per_formula_unit": 23.7, "electronic_permittivity_tensor": [[3.71, -0.02, 0.14], [-0.02, 4.55, 0.03], [0.14, 0.03, 3.82]], "born_charges_e": [{"site": "V1", "mean": 5.21, "tensor": [[4.66, -1.13, 1.16], [-0.76, 6.08, -0.19], [-0.9, 0.41, 4.88]]}, {"site": "V2", "mean": 5.03, "tensor": [[5.12, 0.22, -0.4], [-0.33, 5.14, 0.38], [0.93, 0.08, 4.84]]}, {"site": "V3", "mean": 6.2, "tensor": [[5.73, 0.63, 1.19], [1.34, 7.23, 0.16], [1.0, 0.1, 5.65]]}, {"site": "V4", "mean": 5.9, "tensor": [[4.77, 0.61, -0.23], [0.06, 7.35, -0.03], [0.82, -0.04, 5.57]]}, {"site": "O1", "mean": -1.98, "tensor": [[-2.24, 1.32, 0.94], [2.01, -2.25, -1.21], [1.0, -0.81, -1.44]]}, {"site": "O2", "mean": -2.57, "tensor": [[-3.04, -1.67, -1.89], [-2.55, -2.63, -1.98], [-1.79, -1.13, -2.04]]}, {"site": "O3", "mean": -1.87, "tensor": [[-0.6, 0.73, -0.57], [0.01, -3.32, 1.81], [-0.04, 1.52, -1.69]]}, {"site": "O4", "mean": -1.73, "tensor": [[-2.3, 1.04, 0.84], [1.4, -1.79, -0.96], [0.38, -0.37, -1.08]]}, {"site": "O5", "mean": -2.79, "tensor": [[-0.81, -0.67, 0.28], [-0.39, -5.47, 2.98], [-0.05, 2.03, -2.1]]}, {"site": "O6", "mean": -2.13, "tensor": [[-2.34, -1.0, -1.31], [-0.94, -1.42, -0.85], [-2.01, -1.23, -2.63]]}, {"site": "O7", "mean": -1.82, "tensor": [[-1.55, 0.61, 0.91], [0.92, -1.38, -0.84], [1.6, -1.06, -2.52]]}, {"site": "F1", "mean": -1.54, "tensor": [[-0.71, -0.4, 0.2], [-0.3, -2.35, 1.16], [0.1, 1.1, -1.55]]}, {"site": "F2", "mean": -1.45, "tensor": [[-1.6, -0.56, -0.92], [-0.38, -0.9, -0.41], [-1.05, -0.7, -1.84]]}, {"site": "F3", "mean": -1.5, "tensor": [[-2.11, 0.63, 1.11], [0.51, -0.94, -0.42], [0.91, -0.46, -1.45]]}, {"site": "F4", "mean": -1.52, "tensor": [[-2.14, -0.84, -1.05], [-0.86, -1.14, -0.64], [-0.82, -0.52, -1.27]]}, {"site": "F5", "mean": -1.45, "tensor": [[-0.83, 0.47, -0.27], [0.24, -2.2, 1.04], [-0.08, 1.07, -1.31]]}]}, "ground_state": {"method": "r²SCAN+U", "program": "dft", "energy_above_hull_meV_per_atom": 11, "magnetic_order": "antiferromagnetic"}, "notes_on_the_results": {"notes": ["Where the gap without exact exchange is narrow or closed, as it is here, HSE06's electronic permittivity can be far off.", "The remaining notes are on the crystal's structure and ground state.", "Started from a learned potential's guess instead, DFT relaxes the crystal into another form, with space group P1 and 12.17 Å³ per atom, which is 5 meV per atom lower."]}, "run_times": {"this_property": ["HSE06 single point (32 atoms, 30 k-points, spin-polarised): 33 min on 16 vCPUs (AMD EPYC).", "HSE06 DFPT permittivity and Born charges with their ground state (32 atoms, 30 k-points, further k-points of its own for the field's response, spin-polarised): 29 min on 32 vCPUs (AMD EPYC).", "Together these used 24 vCPU-hours."]}}